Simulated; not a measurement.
{"formula": "Pb7SnTe8", "space_group": "Fm-3m", "property": "effective masses", "method": {"name": "r²SCAN+rVV10 without spin–orbit coupling or phonons, as the bare bands' conductivity masses, averaged over each edge's carriers at 300 K", "program": "The DFT code and BoltzTraP2 26.3.1", "known_error": "In our tests on two lead chalcogenides, of whose gaps spin–orbit coupling takes much, masses without it were about four times the measured ones or more."}, "notes": ["The distance to the next band is the least at one k-point, among the states within 0.1 eV of the edge.", "A density-of-states mass gives the effective density of states at 300 K, and can lie under the conductivity mass where a band isn't parabolic.", "The calculated cell is nearly 8 copies of a smaller one. That folds the bands, so the next band can be the same one, brought from another wavevector.", "The remaining notes are on the crystal's structure and ground state.", "Without spin–orbit coupling, the gap in r²SCAN+rVV10 of a compound of Pb, Bi or Po can be far wider than the real one, as it is in PbTe and Bi₂Te₃.", "With spin–orbit coupling a gap in r²SCAN+rVV10 is usually too narrow, so it needn't be nearer the real one than the gap without."], "caution": "Some of these results are doubtful; see the notes after them.", "structure": {"cell": {"a": 12.943}, "sites": [["Pb", "4a", 0, 0, 0], ["Pb", "24d", 0, 0.25, 0.25], ["Sn", "4b", 0.5, 0.5, 0.5], ["Te", "8c", 0.25, 0.25, 0.25], ["Te", "24e", 0.2527, 0, 0]], "relaxed_in": "r²SCAN+rVV10", "starting_structure": "an ordered model of a disordered alloy, made by putting other elements into a structure from the Materials Project or the Crystallography Open Database and relaxing it with the learned potential PET-OMat"}, "values": {"electron_mass_mₑ": 0.21, "electron_density_of_states_mass_mₑ": 0.4, "effective_density_of_conduction_states_at_300_K_per_cm3": 6.5e+18, "distance_to_the_next_conduction_band_eV": 0.0, "hole_mass_mₑ": 0.092, "hole_density_of_states_mass_mₑ": 0.081, "effective_density_of_valence_states_at_300_K_per_cm3": 5.7e+17, "distance_to_the_next_valence_band_eV": 0.33}, "ground_state": {"method": "r²SCAN+rVV10", "program": "dft", "energy_above_hull_meV_per_atom": 2, "magnetic_order": "none"}, "notes_on_the_results": {"notes": ["Spin–orbit coupling, which is left out, takes much of HSE06's gap, so the real masses may be far from these, and even several times lighter.", "Three bands meet at the conduction bottom.", "With spin–orbit coupling HSE06 leaves little or no gap, so the real crystal may be a semimetal without these band edges."]}, "run_times": {"this_property": ["r²SCAN+rVV10 single point with band energies (16 atoms, 4×4×4 k-mesh, bands at 10 k-points): 19 s on 4 vCPUs (AMD EPYC).", "r²SCAN+rVV10 single point with band energies, 5 runs (16 atoms, 4×4×4 k-mesh): from 15 s (bands at 58 k-points) to 37 s (bands at 320 k-points) on 16 vCPUs (AMD EPYC), summing to 2.2 min.", "BoltzTraP2, band interpolation and Boltzmann transport (16 atoms, 16 bands, 256 irreducible k-points): 7 s on 4 vCPUs (Intel Xeon).", "Together these used 36 vCPU-minutes."]}}